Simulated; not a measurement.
{"formula": "Ti4Nb3Al", "space_group": "P4/mmm", "property": "Bader charges", "method": {"name": "r²SCAN, with Bader's analysis of the density", "program": "our DFT code", "known_error": "In our tests on over 100 crystals, our DFT code's and VASP's mean charges of an element differed by 0.01 e in the median, and by about 0.3 e at most, in perchlorates, where our DFT code's match a calculation with all the electrons."}, "notes": ["Sites are numbered by element in the order of the structure's list, and are given only where an element's atoms differ by 0.05 e or more.", "A Bader charge is not an oxidation state: in a salt it's usually smaller, and in an alloy it also counts how the atoms share the space.", "Our own script averages the atoms' charges, and gives any maximum of the density on a bond between two like atoms of a non-metal or metalloid to those atoms.", "Electrons between the atoms, as in an electride, count as an atom's unless the density has a maximum there.", "The remaining notes are on the crystal's structure and ground state.", "r²SCAN can give a metal moments that are too large, or that the real one lacks, and can choose the wrong order."], "structure": {"cell": {"a": 4.587, "c": 6.551}, "sites": [["Ti", "4i", 0, 0.5, 0.247], ["Nb", "1a", 0, 0, 0], ["Nb", "1b", 0, 0, 0.5], ["Nb", "1c", 0.5, 0.5, 0], ["Al", "1d", 0.5, 0.5, 0.5]], "relaxed_in": "r²SCAN", "starting_structure": "a calculated one from the Alexandria database"}, "values": {"mean_charges_e": {"Ti": 0.8, "Nb": -0.76, "Al": -0.92}, "charges_of_unlike_sites_e": {"Nb1": -0.74, "Nb2": -0.7, "Nb3": -0.84}, "mean_basin_volumes_Å3": {"Ti": 12.6, "Nb": 22.3, "Al": 20.6}}, "ground_state": {"method": "r²SCAN", "program": "our DFT code", "energy_above_hull_meV_per_atom": 58, "magnetic_order": "antiferromagnetic"}, "run_times": {"this_property": ["Our DFT code, r²SCAN single point with Bader charges (8 atoms, 640 k-points, spin-polarised): 1.9 min on 4 vCPUs (AMD EPYC)."]}}